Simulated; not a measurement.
{"formula": "Ba3IrO6", "space_group": "P4/mnc", "property": "altermagnetism and spin splitting", "method": {"name": "r²SCAN", "program": "dft", "known_error": "Its classing of a given order agreed with a second analysis for all 137 antiferromagnets in our tests, so it is as sure as the calculated order and structure."}, "notes": ["These values belong to the calculated collinear order, which may well not be the real one, and another order would have others.", "The values leave out spin–orbit coupling.", "The remaining notes are on the crystal's structure and ground state.", "The magnetic orders were compared without spin–orbit coupling, which is strong on Ir, and can change which is lowest.", "r²SCAN can choose the wrong magnetic order, or give one to a crystal that really has none."], "caution": "The crystal's structure or ground state is in some doubt; see the notes after the results.", "values": {"is_altermagnet": false, "largest_spin_moment_within_a_sphere_μB": 1.18, "best_other_order_less_best_altermagnet_meV_per_magnetic_atom": -1.3}, "structure": {"cell": {"a": 6.134, "c": 8.931}, "sites": [["Ba", "2a", 0, 0, 0], ["Ba", "4d", 0, 0.5, 0.25], ["Ir", "2b", 0, 0, 0.5], ["O", "4e", 0, 0, 0.2821], ["O", "8h", 0.2229, 0.3521, 0]], "relaxed_in": "r²SCAN", "starting_structure": "a calculated one from the Alexandria database"}, "ground_state": {"method": "r²SCAN", "program": "dft", "energy_above_hull_meV_per_atom": 17, "magnetic_order": "antiferromagnetic"}, "notes_on_the_results": {"notes": ["In the calculated order, spins are opposed in all of the Ir–Ir pairs at 6.13 Å and in half at 6.23 Å. The real crystal's pattern can be another.", "It isn't an altermagnet, since a translation takes one spin's atoms to the other's, which makes the two spins' bands the same at every k-point. Of the orders that were searched, the best altermagnet lies 1.3 meV per Ir higher. That compares the best order of each sort on the structure and k-points of the search's rougher runs, and so leaves out what each gains by relaxing.", "The remaining notes are on the crystal's structure and ground state.", "The crystal lies 17 meV per atom above another structure of this formula, one from OQMD in space group C2/m.", "Without a U, the gap in r²SCAN of a compound with moments on an open d shell can be several times too narrow."]}}